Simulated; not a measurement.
{"formula": "CsHgNiF6", "space_group": "Imma", "property": "relaxed structure and formation energy", "method": {"name": "r²SCAN+U (U = 2.4 eV on Ni)", "program": "dft", "known_error": "On oxides and halides with a U in our tests, it missed measured formation enthalpies by 0.03 eV per atom and volumes by 1% on average. Its competing phases and elements may have used any of our builds. Put on one zero, their energies agreed within 0.13 meV per atom in nine of ten, but about one magnetic run in fifty ended in another state."}, "notes": ["A learned potential took the relaxation's first steps, and DFT finished it. No distortion of lower symmetry was looked for, except any that an order of spins or orbitals brings, so the crystal may be unstable against one.", "The values with spin–orbit coupling rest on a further run, with no atom moved and the spins started along c. All the others leave it out.", "The hull is built from a list of measured and predicted phases of these elements, in the same method. Most of those were relaxed by a learned potential and then loosely by DFT, which in a few left the potential's cell as it was.", "The energies of the metals with a U, and of O₂, F₂ and Cl₂, each have a shift that is fitted to measured formation enthalpies.", "In our tests on fluorides of Cr and Co, the method favoured the metal's higher valence by about 0.2 eV per metal atom, which bears on the energy above the hull.", "A label such as F1 counts that element's sites, in the structure's order.", "The formation energy is relative to bcc Cs, solid Hg, Ni's fitted energy and F₂'s fitted energy.", "Our list of phases has no other structure of this formula, so none was compared.", "Its gap is called direct or indirect in the zone of the magnetic cell, which is twice as large as the crystal's primitive cell and folds its bands.", "In our tests on five chlorides and bromides, the gap in r²SCAN with a U was up to 1.5 eV too narrow. We have tested no fluoride, whose gap may be several eV too narrow.", "r²SCAN+U can choose the wrong magnetic order, or give one to a crystal that really has none."], "caution": "Some of these results are doubtful; see the notes after them.", "structure": {"cell": {"a": 7.534, "b": 7.707, "c": 9.976}, "sites": [["Cs", "4e", 0, 0.25, 0.653], ["Hg", "4c", 0.25, 0.25, 0.25], ["Ni", "4a", 0, 0, 0], ["F", "4e", 0, 0.25, 0.0476], ["F", "4e", 0, 0.25, 0.3571], ["F", "16j", 0.1707, 0.0214, 0.8726]], "relaxed_in": "r²SCAN+U (U = 2.4 eV on Ni)", "before_relaxation": {"source": "a calculated one from the Alexandria database", "space_group": "Imma", "cell": {"a": 7.623, "b": 7.772, "c": 10.171}, "sites": [["Cs", "4e", 0, 0.25, 0.6514], ["Hg", "4c", 0.25, 0.25, 0.25], ["Ni", "4a", 0, 0, 0], ["F", "4e", 0, 0.25, 0.057], ["F", "4e", 0, 0.25, 0.3594], ["F", "16j", 0.1711, 0.0268, 0.8739]]}}, "values": {"formation_energy_eV_per_atom": -2.126, "energy_above_hull_meV_per_atom": 14, "band_gap_eV": 1.52, "gap_is_direct": false, "least_direct_gap_eV": 1.53, "density_g_per_cm3": 5.8, "volume_Å3_per_atom": 16.09, "magnetic_order": "antiferromagnetic", "kind_of_order_is_decided_in_this_method": true, "net_moment_μB_per_formula_unit": 0.0, "formation_energy_with_spin_orbit_eV_per_atom": -2.119, "band_gap_with_spin_orbit_eV": 1.52, "dimensions_of_bonding": 3, "is_polar": false, "nearest_neighbours_Å": {"Ni–F": 1.82, "Hg–F": 2.17, "Cs–F": 2.95}, "neighbours": {"Cs": "9 F (1 at 2.95, 4 at 3.05 and 4 at 3.09 Å) [3 more F at 3.85 to 3.94 Å]", "Hg": "8 F (2 at 2.17, 4 at 2.50 and 2 at 2.76 Å, the nearest two 180° apart)", "Ni": "6 F (4 at 1.82 and 2 at 1.98 Å) [NiF₆ octahedron, angles 85 to 95°]", "F1": "2 Ni at 1.98 Å (152° apart) and 2 Hg at 2.76 Å", "F2": "2 Hg at 2.17 Å (121° apart) and 1 Cs at 2.95 Å", "F3": "1 Ni at 1.82 Å, 1 Hg at 2.50 Å (Ni–F–Hg 116°) and 2 Cs at 3.05 and 3.09 Å"}, "shortest_distances_of_other_pairs_Å": {"Hg–Ni": 3.67, "Hg–Hg": 3.77, "Ni–Ni": 3.85, "Cs–Ni": 3.96}, "lowest_mixture_of_other_formulas": [{"formula": "HgF2", "space_group": "Fm-3m", "share_of_atoms": 0.333, "formation_energy_eV_per_atom": -1.628, "structure_is_from": "the Materials Project"}, {"formula": "CsNi2F6", "space_group": "Fd-3m", "share_of_atoms": 0.333, "formation_energy_eV_per_atom": -2.367, "structure_is_from": "the Materials Project"}, {"formula": "Cs2NiF6", "space_group": "Fm-3m", "share_of_atoms": 0.333, "formation_energy_eV_per_atom": -2.425, "structure_is_from": "the Materials Project"}], "energy_above_that_mixture_meV_per_atom": 14}, "notes_on_the_results": {"notes": ["Through its 8 F, Hg shares edges with 2 Hg and 4 Ni. Through its 6 F, Ni shares edges with 4 Hg, and corners with 2 Ni (Ni–F–Ni 152°). That count leaves out Cs.", "Occupations of the d shells' natural orbitals, out of 1 for each spin, with U = 2.4 eV on Ni: Ni, majority 1.00 × 3, 0.99, 0.48 and minority 1.00 × 3, 0.31, 0.20.", "The electrons with a U may settle in several states, and this is the lowest that a search found in this cell."]}, "run_times": {"relaxation_and_ground_state": ["The learned potential PET-OMat, first guess at the structure, which DFT may not use (18 atoms): 10 s on 4 vCPUs (AMD EPYC).", "r²SCAN+U single point, 10 runs: from 15 s (18 atoms, 48 k-points, light settings) to 39 s (18 atoms, 4×4×4 k-mesh, spin-polarised, light settings) on 4 vCPUs (Intel Xeon), summing to 4.4 min.", "r²SCAN+U single point, 10 runs (spin-polarised): from 10 s (36 atoms, 24 k-points, light settings) to 46 s (72 atoms, 12 k-points, light settings) on 16 vCPUs, summing to 4.8 min.", "r²SCAN+U search for the lowest filling of the orbitals, 3 runs (spin-polarised, light settings): from 41 s (36 atoms, 4 k-points) to 7.0 min (18 atoms, 2×2×2 k-mesh) on 4 vCPUs (Intel Xeon), summing to 8.9 min.", "r²SCAN+U relaxation, 2 runs (spin-polarised, 7 steps): 31 s (18 atoms, 4×4×4 k-mesh) and 60 s (36 atoms, 3×3×3 k-mesh) on 16 vCPUs (Intel Xeon).", "r²SCAN+U single point with band energies, 3 runs (36 atoms, spin-polarised): from 21 s (72 k-points, bands at 15 k-points) to 53 s (72 k-points, bands at 43 k-points) on 16 vCPUs, summing to 1.8 min.", "r²SCAN+U+SOC single point with band energies (36 atoms, 18 k-points, bands at 13 k-points): 1.8 min on 16 vCPUs (Intel Xeon).", "Together these used 3.5 vCPU-hours."]}}